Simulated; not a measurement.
{"formula": "C11H16Cl2CuN4", "space_group": "P-1", "property": "band gap", "method": {"name": "HSE06, without phonons or spin–orbit coupling", "program": "dft", "known_error": "In our tests on 44 magnetic insulators of 3d metals, HSE06 missed the measured gap, mostly an edge of absorption, by 0.7 eV on average, and was usually too wide."}, "notes": ["Excitations within a partly filled d shell can absorb light far below this gap.", "Coordinates of k are in the reciprocal axes of the conventional cell.", "The remaining notes are on the crystal's structure and ground state.", "r²SCAN binds monovalent Cu in halides too weakly against divalent Cu and the metal, by 0.3 to 0.5 eV for each Cu atom in our tests against measurement. So it makes the real CuCl, CuBr and CuI unstable, and halides with less Cu too stable.", "r²SCAN+rVV10 can choose the wrong magnetic order, or give one to a crystal that really has none."], "caution": "The crystal's structure or ground state is in some doubt; see the notes after the results.", "values": {"band_gap_eV": 3.2, "gap_type": "direct", "valence_top_at": "zone-boundary point k = (0, 0.5, 0.5)", "conduction_bottom_at": "zone-boundary point k = (0, 0.5, 0.5)", "least_direct_gap_eV": 3.2, "sizes_of_the_largest_moments_within_atomic_spheres_μB": {"Cu": 0.69}}, "structure": {"cell": {"a": 8.645, "b": 8.741, "c": 9.554, "alpha": 80.71, "beta": 63.15, "gamma": 86.55}, "sites": [["N", "2i", 0.0609, 0.1352, 0.1824], ["N", "2i", 0.2248, 0.1422, 0.1615], ["N", "2i", 0.2397, 0.7163, 0.6392], ["N", "2i", 0.4008, 0.7137, 0.628], ["H", "2i", -0.004, 0.4108, 0.7017], ["H", "2i", 0.0381, 0.3924, 0.3576], ["H", "2i", 0.0681, 0.823, 0.0979], ["H", "2i", 0.0946, 0.4615, 0.156], ["H", "2i", 0.1605, 0.6908, 0.9606], ["H", "2i", 0.1895, 0.8925, 0.8934], ["H", "2i", 0.2159, 0.2528, 0.7139], ["H", "2i", 0.2559, 0.0971, 0.2512], ["H", "2i", 0.2861, 0.3742, 0.4212], ["H", "2i", 0.3385, 0.5745, 0.3571], ["H", "2i", 0.3856, 0.4474, 0.2173], ["H", "2i", 0.4271, 0.2562, 0.6925], ["H", "2i", 0.4017, 0.8095, 0.1614], ["H", "2i", 0.4388, 0.6723, 0.033], ["H", "2i", 0.4392, 0.8716, 0.9628], ["H", "2i", 0.4725, 0.8138, 0.5924], ["Cu", "2i", 0.1313, 0.9169, 0.6031], ["C", "2i", 0.0006, 0.5294, 0.7218], ["C", "2i", 0.0634, 0.1919, 0.0425], ["C", "2i", 0.0971, 0.8031, 0.9786], ["C", "2i", 0.1773, 0.5706, 0.6943], ["C", "2i", 0.2342, 0.236, 0.9302], ["C", "2i", 0.2971, 0.3004, 0.758], ["C", "2i", 0.3035, 0.4738, 0.716], ["C", "2i", 0.3343, 0.2006, 0.0114], ["C", "2i", 0.3823, 0.4581, 0.3312], ["C", "2i", 0.4448, 0.5711, 0.6731], ["C", "2i", 0.4764, 0.7874, 0.0394], ["Cl", "2i", 0.01, 0.1571, 0.5775], ["Cl", "2i", 0.3873, 0.9965, 0.3867]], "relaxed_in": "r²SCAN+rVV10", "starting_structure": "a measured one from the Crystallography Open Database"}, "ground_state": {"method": "r²SCAN+rVV10", "program": "dft", "energy_above_hull_meV_per_atom": 184, "band_gap_eV": 1.57, "magnetic_order": "antiferromagnetic", "kind_of_order_is_decided_in_this_method": false}, "notes_on_the_results": {"notes": ["The valence bands are as high at the zone-boundary point k = (0.5, −0.5, 0), to within 0.01 eV.", "The remaining notes are on the crystal's structure and ground state.", "The magnetic order is undecided, since the lowest states are too close to rank with confidence.", "The gap depends on the order: in r²SCAN+rVV10 and on the same k-points, another state, with a net moment of 1.0 μB per formula unit, has a gap that is 0.10 eV narrower."]}, "run_times": {"this_property": ["HSE06 single point with band energies (68 atoms, 18 k-points, bands at 6 k-points, spin-polarised): 2.4 min on 32 vCPUs (AMD EPYC)."]}}